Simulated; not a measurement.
{"fragment": "SiF3", "formula": "SiF3", "face": "C54-TiSi₂(111)", "about": "Part of a network of reactions for the thermal atomic layer deposition of TiSi2 on itself. The slab was cut from the crystal at rev-vdW-DF2's lattice (a = 4.805, b = 8.267, c = 8.541 Å), and is 6.9 Å thick, with its lowest 42% of atoms held and Si outermost. In rev-vdW-DF2 it had the lowest surface energy of 26 endings of 9 low-index faces that aren't polar, each in its smallest cell, at chemical potentials midway between those of the film's equilibria with its two neighbouring solids. In rev-vdW-DF2's tests of this slab with Cl, CO and an adatom, a finer k-mesh than the energies' moved an energy of adsorption by up to 0.01 eV (1.1%), a wider cell (where the site was the same) by 0.006 eV (0.5%), and more held layers by 0.04 eV (3.5%), where the percentages are of those energies' mean size. The film is taken to be this form of the crystal, though it may grow in another, or be amorphous.", "method": "Plane-wave PAW DFT. rev-vdW-DF2 made the structures and vibrations, from starts that learned potentials proposed, and r²SCAN+rVV10, optB88-vdW and RPBE are single points on those structures. optB88-vdW is close kin to rev-vdW-DF2, so their agreement shows little, and RPBE has no dispersion, so it binds large fragments too weakly. A star marks what is adsorbed. Each fragment is alone in its cell on a clean face, where a film that grows is crowded and rough. Energies are electronic, with no zero-point energy unless they say so. The slab is Ti24Si48, with its lowest 30 atoms held, in a cell of 1.36 nm² by 22.5 Å, with a dipole correction. Its k-mesh is 2×2 shifted for structures and 3×3 for energies, which are extrapolated from a Gaussian smearing of 0.2 eV. Each energy had a search for lower electronic states. rev-vdW-DF2's also tested for a magnet, and the other methods have spin only where it found one. Free molecules and solids were relaxed in rev-vdW-DF2 too, in cells and meshes of their own, and each method has one cutoff for them and the slab. Atoms count as bonded within 1.22 times the sum of their covalent radii plus 0.1 Å, and hollows of different stacking aren't told apart. Wavenumbers are with the slab held still, so by the reduced mass the stretch of a bond to one of its atoms is too low, by up to about half where that atom is much the lighter.", "search": "The learned potential PET-MAD relaxed 112 starts, which were made by docking it at random sites. It then tried 64 changes to the lowest. Another learned potential relaxed 144 more starts. DFT relaxed 5 of the proposed structures.", "known_errors": ["Against 9 binding energies of H, O and small molecules on Ru, Rh and Ir, derived from measurements, the mean absolute error was 0.33 eV (29% of the mean size) in rev-vdW-DF2, 0.49 (43%) in r²SCAN+rVV10, 0.33 (29%) in optB88-vdW and 0.29 (25%) in RPBE. In rev-vdW-DF2, all of them were too strong. RPBE's error is mostly that of NH₃ and two alkanes, which it binds too weakly or not at all. In rev-vdW-DF2, 7 differences between them of over 0.2 eV (0.61 on average) were 25% off, and 100% had the right sign. So rev-vdW-DF2 missed our pass mark (0.2 eV and 25%, with differences under 50% off and 85% right in sign). Trends between faces are barely tested. No measured case had a halogen, a precursor or a large ligand, or was on Mo or a compound.", "A random 75 early fragments were searched again, about three times as hard and from another seed. In rev-vdW-DF2 that found a state over 0.1 eV lower (3% of a mean formation energy) in 6 of them, by at most 0.8 eV. The larger ones among them had had about 50 to 65 starts on PET-MAD, where later ones have 112."], "first_starts_that_became_something_else_on_PET-MAD": {"3 F* + Si*": 1}, "formation_energy_eV": {"reaction": "3 HF(g) + SiH4(g) → SiF3* + 3.5 H2(g)", "rev-vdW-DF2": -4.36, "r²SCAN+rVV10": -4.6, "optB88-vdW": -4.53, "RPBE": -3.48, "range": "1.12 eV, 26% of their mean size (0.24 eV without RPBE)", "signs": "agree"}, "in_rev-vdW-DF2": {"bonded": "Si to 1 Si and 1 Ti", "bonds_to_the_slab_Å": {"Si2–Ti(s)": [2.64], "Si2–Si(s)": [2.87]}, "own_bonds_Å": {"F1–Si2": 1.62, "Si2–F3": 1.62, "Si2–F4": 1.62}, "bader_charge_e": -0.46, "bader_charges_e": {"F1": -0.86, "Si2": 2.13, "F3": -0.86, "F4": -0.87}, "work_function_eV": {"clean": 4.68, "with_it": 5.35}, "d_band_centre_of_the_bonded_atoms_when_clean_eV": 1.13, "largest_move_of_a_slab_atom_Å": 0.06, "wavenumbers_cm-1": "48 49 50 139 146 158 286 292 403 742 809 825", "poses_and_their_eV_above_it_on_the_structures_mesh": [["Si to 1 Si and 1 Ti", 0.0], ["Si to 1 Si", 0.28]], "structure_Å": "F1 0.00 0.00 2.20; Si2 0.04 1.51 1.60; F3 -1.05 2.30 2.50; F4 1.44 2.07 2.21; Ti(s) -0.48 1.96 -0.94; Si(s) 1.44 0.44 -0.66"}, "run_times": ["a search for a fragment's poses with the learned potential PET-MAD (76 atoms): 480 s on 16 vCPUs (AMD EPYC).", "relaxations with a learned potential, and not DFT (76 atoms): 23 s on one shared H100.", "rev-vdW-DF2 relaxation of a slab, 6 runs (72 to 76 atoms): 25 to 114 s each on 16 vCPUs (AMD EPYC).", "rev-vdW-DF2 single point on a slab, with a search for lower electronic states, 3 runs (72 to 76 atoms): 15 to 271 s each on 16 vCPUs (AMD EPYC).", "r²SCAN+rVV10 single point on a slab, with a search for lower electronic states, 2 runs (72 to 76 atoms): 68 to 137 s each on 16 vCPUs (AMD EPYC).", "optB88-vdW single point on a slab, with a search for lower electronic states, 2 runs (72 to 76 atoms): 23 to 49 s each on 16 vCPUs (AMD EPYC).", "RPBE single point on a slab, with a search for lower electronic states, 2 runs (72 to 76 atoms): 31 to 42 s each on 16 vCPUs (AMD EPYC).", "rev-vdW-DF2 force constants of an adsorbate by finite differences in the DFT code (76 atoms): 340 s on 16 vCPUs (AMD EPYC)."]}